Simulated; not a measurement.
{"material": "amorphous Si₆₄Zr₂₀Ge₁₆ oxide", "family": "silicate glasses and oxynitrides", "design": {"base": "Si", "second": "Zr", "second_percent": 20, "third": "Ge", "third_percent": 16, "fourth": null, "fourth_percent": 0, "nitrogen": 0}, "nominal_atomic_percent": {"Ge": 5.33, "O": 66.67, "Si": 21.33, "Zr": 6.67}, "method": "One cell of this glass, which learned potentials quenched from the melt and DFT then relaxed. One cell's values scatter about the glass's. Springs kept the hot anions from pairing. So fast a quench leaves more disorder than a real glass has, and the composition may really crystallise or unmix. VASP then calculated the cells in r²SCAN+rVV10 at one k-point, without spin. A cell counts as relaxed if no force is over 0.15 eV/Å. A learned potential proposes how the ions follow a strain or a field, and directions in which it slides are pinned. That can leave one cell's modulus a fifth too high. The moduli are Voigt's averages, an upper bound. Neighbours are counted within 1.32 times the cation's usual distance to its three nearest anions, and their means are over the cations. The mean bond length averages each kind of bond's median. The formation energy is from the elements' crystals and molecules, whose runs had their own cutoff and k-meshes, with no correction. The electrons' responses are plain r²SCAN's. The spectrum is of independent electrons on a finer mesh, with the empty bands raised by HSE06's shift. Tauc's line is fitted where α is 30,000 to 200,000 per cm, and no gap is given where it ends well below the cells' lowest transitions. The index is at 633 nm, from ε∞ in a finite field, with that spectrum's dispersion.", "check_against_measurements": {"summary": "Against measurements on dense films and bulk glasses of oxides and oxynitrides, this method's mean error, and its root-mean-square error in a change, were: density 1% low and 5% (45 cases); Young's modulus 18% low and 21% (29 cases); index 1% high and 3% (34 cases); dielectric constant κ 3% low and 37% (76 cases); Tauc gap 13% low and 23% (31 cases, and 1 with no value). Over amorphous materials of all sorts, they were 1% high and 2% for 50 bond lengths, and 1% high and 13% for 53 coordination numbers. No formation energy or thermal conductivity was compared.", "properties": {"density": {"bar": "met", "least_change_taken_as_resolved": "12%"}, "Young's modulus": {"bar": "missed, with an error in a change of 21% (23% among films), against a bar of 11% and 64% for predicting no change", "least_change_taken_as_resolved": "26%"}, "refractive index": {"bar": "missed, with an error in a change of 4.1% among films, against a bar of 3.5% and 19% for predicting no change", "least_change_taken_as_resolved": "7%"}, "dielectric constant κ": {"bar": "missed, with an error in a change of 37% (45% among films), against a bar of 15% and 90% for predicting no change", "least_change_taken_as_resolved": "45%"}, "Tauc gap": {"bar": "missed, with an error in a change of 23%, against a bar of 9% and 39% for predicting no change", "least_change_taken_as_resolved": "26%"}, "mean bond length": {"bar": "missed, with an error in a change of 2.7% among films, against a bar of 2% and 22% for predicting no change", "least_change_taken_as_resolved": "4%"}, "mean coordination number": {"bar": "missed, with an error in a change of 13% (15% among films), against a bar of 10% and 69% for predicting no change", "least_change_taken_as_resolved": "17%"}}}, "atoms_in_the_cell": {"Ge": 5, "O": 66, "Si": 21, "Zr": 7}, "density_g_per_cm3": 2.948, "youngs_modulus_gpa": 54.239, "mean_coordination": 4.273, "mean_bond_length_angstrom": 1.744, "formation_energy_ev_per_atom": -2.885, "static_dielectric_constant": 6.056, "refractive_index": 1.605, "tauc_gap_ev": 6.098, "bulk_modulus_gpa": 28.684, "shear_modulus_gpa": 22.888, "electronic_dielectric_constant": 2.531, "hse06_gap_between_levels_at_gamma_ev": 5.787, "failures": [], "structure_from_the_learned_potential": {"cubic_cell_side_angstrom": 11.432, "positions_angstrom": {"Ge": [[4.42, 4.358, 10.519], [10.877, 8.721, 8.36], [9.028, 11.016, 9.88], [5.189, 6.356, 3.411], [9.691, 5.312, 2.613]], "O": [[8.624, 10.738, 0.109], [5.521, 8.577, 5.963], [7.674, 10.829, 8.795], [9.559, 1.237, 9.72], [7.87, 5.887, 8.535], [5.588, 0.518, 0.525], [3.759, 5.317, 0.38], [1.661, 0.178, 3.684], [9.479, 7.938, 7.659], [1.888, 8.948, 3.098], [9.587, 5.386, 6.652], [5.783, 1.138, 9.391], [9.101, 6.557, 3.662], [2.186, 7.194, 1.381], [3.464, 4.828, 9.155], [3.99, 7.661, 3.391], [1.568, 4.64, 1.632], [2.449, 2.746, 8.038], [8.321, 7.378, 11.301], [5.582, 9.174, 0.368], [5.555, 10.744, 7.379], [2.217, 9.992, 8.603], [0.071, 9.732, 7.034], [5.079, 2.876, 5.684], [6.036, 3.926, 7.922], [10.014, 3.002, 5.468], [5.343, 6.065, 5.187], [0.959, 4.993, 8.371], [1.554, 0.505, 6.989], [6.798, 10.263, 2.154], [2.922, 4.903, 6.584], [9.943, 8.802, 4.849], [9.006, 3.096, 7.91], [8.65, 3.953, 2.702], [2.089, 3.567, 4.082], [7.553, 10.358, 5.643], [4.978, 10.821, 4.801], [10.033, 5.661, 0.959], [6.473, 6.88, 2.415], [5.503, 6.511, 7.77], [6.882, 1.516, 7.133], [1.837, 6.137, 3.786], [8.348, 1.171, 2.908], [11.102, 4.524, 3.391], [11.045, 10.642, 2.058], [10.867, 8.042, 0.03], [0.688, 7.592, 8.762], [10.309, 9.877, 9.52], [9.675, 0.513, 7.204], [5.947, 5.145, 10.172], [4.079, 10.524, 2.184], [11.159, 7.756, 2.651], [8.806, 8.861, 2.458], [3.648, 0.05, 10.371], [2.491, 9.752, 5.855], [7.575, 3.751, 5.854], [4.359, 2.665, 10.931], [11.377, 2.326, 8.096], [4.439, 4.839, 3.163], [11.247, 1.774, 2.611], [10.333, 6.072, 9.87], [7.575, 7.038, 6.215], [10.387, 0.125, 4.354], [1.379, 5.928, 10.736], [1.607, 10.029, 11.223], [1.353, 0.792, 9.608]], "Si": [[9.098, 3.84, 6.468], [2.427, 7.433, 3.013], [9.878, 1.766, 8.206], [2.43, 4.374, 8.011], [9.82, 8.011, 3.473], [1.285, 4.66, 3.231], [0.157, 0.315, 3.197], [9.833, 6.804, 11.262], [5.395, 10.525, 1.297], [1.348, 1.579, 8.187], [0.467, 6.111, 9.421], [4.814, 1.119, 10.67], [8.683, 6.568, 7.295], [6.337, 5.366, 8.608], [1.678, 10.312, 7.087], [6.373, 2.976, 6.642], [6.486, 0.343, 8.19], [5.965, 7.092, 6.325], [2.196, 10.878, 9.994], [2.222, 5.713, 0.632], [5.934, 10.162, 5.897]], "Zr": [[8.757, 10.944, 2.061], [7.144, 8.273, 1.208], [9.667, 2.502, 3.582], [0.635, 9.002, 1.236], [3.191, 10.377, 4.002], [9.526, 10.488, 5.839], [3.78, 4.169, 4.969]]}}, "structure_relaxed_by_dft": {"cubic_cell_side_angstrom": 11.424, "positions_angstrom": {"Ge": [[4.423, 4.355, 10.513], [10.886, 8.719, 8.373], [9.004, 11.004, 9.875], [5.196, 6.368, 3.405], [9.664, 5.306, 2.605]], "O": [[8.597, 10.687, 0.111], [5.518, 8.573, 5.942], [7.651, 10.806, 8.787], [9.524, 1.24, 9.733], [7.878, 5.891, 8.535], [5.593, 0.523, 0.528], [3.754, 5.308, 0.383], [1.666, 0.171, 3.666], [9.48, 7.954, 7.661], [1.862, 8.934, 3.11], [9.602, 5.399, 6.653], [5.774, 1.138, 9.377], [9.071, 6.549, 3.662], [2.187, 7.185, 1.389], [3.471, 4.822, 9.147], [3.981, 7.67, 3.404], [1.551, 4.64, 1.64], [2.453, 2.75, 8.003], [8.326, 7.371, 11.257], [5.584, 9.177, 0.345], [5.538, 10.749, 7.353], [2.21, 9.987, 8.601], [0.08, 9.723, 7.03], [5.087, 2.892, 5.679], [6.05, 3.931, 7.923], [10.035, 2.998, 5.486], [5.353, 6.066, 5.178], [0.972, 4.992, 8.348], [1.55, 0.508, 6.981], [6.781, 10.252, 2.16], [2.951, 4.931, 6.57], [9.938, 8.802, 4.836], [9.002, 3.113, 7.921], [8.623, 3.939, 2.708], [2.075, 3.553, 4.084], [7.555, 10.35, 5.64], [4.988, 10.816, 4.766], [10.014, 5.64, 0.948], [6.473, 6.9, 2.398], [5.507, 6.517, 7.769], [6.887, 1.52, 7.12], [1.839, 6.123, 3.795], [8.335, 1.148, 2.954], [11.077, 4.533, 3.403], [11.02, 10.625, 2.075], [10.871, 8.021, 0.019], [0.703, 7.586, 8.767], [10.315, 9.893, 9.515], [9.658, 0.518, 7.222], [5.946, 5.153, 10.173], [4.053, 10.498, 2.158], [11.139, 7.722, 2.637], [8.79, 8.851, 2.455], [3.653, 0.037, 10.376], [2.504, 9.744, 5.851], [7.593, 3.759, 5.851], [4.352, 2.662, 10.927], [11.367, 2.328, 8.113], [4.426, 4.855, 3.144], [11.216, 1.774, 2.612], [10.331, 6.052, 9.844], [7.579, 7.043, 6.215], [10.409, 0.127, 4.39], [1.37, 5.903, 10.734], [1.589, 10.032, 11.222], [1.365, 0.8, 9.6]], "Si": [[9.114, 3.851, 6.474], [2.417, 7.424, 3.024], [9.864, 1.776, 8.223], [2.446, 4.38, 7.988], [9.803, 7.997, 3.468], [1.266, 4.652, 3.239], [0.149, 0.314, 3.203], [9.833, 6.783, 11.239], [5.386, 10.518, 1.288], [1.35, 1.587, 8.178], [0.478, 6.095, 9.409], [4.813, 1.118, 10.663], [8.689, 6.576, 7.295], [6.342, 5.373, 8.61], [1.682, 10.31, 7.081], [6.384, 2.987, 6.639], [6.476, 0.345, 8.173], [5.966, 7.09, 6.321], [2.197, 10.874, 9.992], [2.216, 5.703, 0.635], [5.934, 10.157, 5.879]], "Zr": [[8.733, 10.928, 2.068], [7.153, 8.276, 1.167], [9.643, 2.499, 3.601], [0.631, 8.993, 1.236], [3.192, 10.351, 3.989], [9.537, 10.474, 5.861], [3.776, 4.167, 4.951]]}}, "run_times": ["melt and quench on the learned potential PET-MAD-S 1.6 (with VASP's single points, to correct its pressure), 6 runs (99 to 102 atoms): 3,534 to 8,291 s each on 4 vCPUs (AMD EPYC, Intel Xeon).", "r²SCAN+rVV10 relaxation in VASP, 6 runs (99 to 102 atoms): 641 to 1,785 s each on 16 vCPUs (AMD EPYC).", "r²SCAN response to a field in VASP, 4 runs (99 to 102 atoms): 2,251 to 2,855 s each on 16 vCPUs (AMD EPYC, Intel Xeon).", "r²SCAN response to a field in VASP (again, by damped steps, as the Born charges had missed their sum rule), 2 runs (99 atoms): 3,187 to 4,908 s each on 16 vCPUs (AMD EPYC).", "r²SCAN+rVV10 force constants in VASP, 4 runs (99 to 102 atoms): 845 to 1,199 s each on 16 vCPUs (AMD EPYC, Intel Xeon).", "r²SCAN+rVV10 elastic constants in VASP, 6 runs (99 to 102 atoms): 1,444 to 4,788 s each on 16 vCPUs (AMD EPYC, Intel Xeon).", "HSE06 levels in VASP, 4 runs (99 to 102 atoms): 233 to 262 s each on 16 vCPUs (AMD EPYC).", "r²SCAN optical spectrum in VASP, 4 runs (99 to 102 atoms): 644 to 992 s each on 16 vCPUs (AMD EPYC)."]}